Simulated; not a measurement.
{"formula": "Cs2Mo3As3", "space_group": "P-6m2", "property": "Bader charges", "method": {"name": "r²SCAN+rVV10, with Bader's analysis of the density", "program": "our DFT code", "known_error": "In our tests on over 100 crystals, our DFT code's and VASP's mean charges of an element differed by 0.01 e in the median, and by about 0.3 e at most, in perchlorates, where our DFT code's match a calculation with all the electrons."}, "notes": ["A Bader charge is not an oxidation state: in a salt it's usually smaller, and in an alloy it also counts how the atoms share the space.", "Our own script averages the atoms' charges, and gives any maximum of the density on a bond between two like atoms of a non-metal or metalloid to those atoms.", "Electrons between the atoms, as in an electride, count as an atom's unless the density has a maximum there."], "values": {"mean_charges_e": {"Cs": 0.72, "Mo": 0.53, "As": -1.01}, "mean_basin_volumes_Å3": {"Cs": 39.5, "Mo": 15.4, "As": 32.3}}, "structure": {"cell": {"a": 10.752, "c": 4.441}, "sites": [["Cs", "1a", 0, 0, 0], ["Cs", "3k", 0.2052, 0.7948, 0.5], ["Mo", "3j", 0.7552, 0.2448, 0], ["Mo", "3k", 0.5833, 0.4167, 0.5], ["As", "3j", 0.5048, 0.4952, 0], ["As", "3k", 0.8307, 0.1693, 0.5]], "relaxed_in": "r²SCAN+rVV10", "starting_structure": "a calculated one from the Open Quantum Materials Database"}, "ground_state": {"method": "r²SCAN+rVV10", "program": "our DFT code", "energy_above_hull_meV_per_atom": 0, "magnetic_order": "none"}, "run_times": {"this_property": ["Our DFT code, r²SCAN+rVV10 single point with Bader charges (16 atoms, 275 k-points): 19 s on 16 vCPUs (AMD EPYC)."]}}